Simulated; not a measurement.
{"formula": "YNiGa", "space_group": "Pnma", "property": "plasma frequency and Fermi velocity", "method": {"name": "r²SCAN", "program": "The DFT code and BoltzTraP2 26.3.1", "known_error": "In our tests on 28 metals, its plasma frequencies missed the measured ones by 13% in the median and were mostly too high, most of all in the magnets Fe and FeSn, at 1.7 and 2.6 times the measured."}, "notes": ["BoltzTraP2 interpolated the bands from 1120 irreducible k-points. The sums over the Fermi surface are at 300 K, without spin–orbit coupling. The plasma frequency is Drude's, unscreened. All electrons are taken to have one mean free path λ, which isn't calculated. Correlations that make electrons heavier are left out."], "caution": "The crystal's structure or ground state is in some doubt; see the notes after the results.", "values": {"plasma_frequency_eV": 3.48, "rms_fermi_velocity_1e5_m_per_s": 3.73, "resistivity_times_mean_free_path_1e-16_ohm_m2": 16.1, "lowest_plasma_frequency_eV": 2.88, "highest_plasma_frequency_eV": 3.96, "resistivity_times_mean_free_path_along_best_axis_1e-16_ohm_m2": 12.8, "resistivity_times_mean_free_path_along_worst_axis_1e-16_ohm_m2": 23.2}, "structure": {"cell": {"a": 6.901, "b": 4.292, "c": 7.221}, "sites": [["Y", "4c", 0.0163, 0.25, 0.199], ["Ni", "4c", 0.298, 0.25, 0.9108], ["Ga", "4c", 0.182, 0.25, 0.582]], "relaxed_in": "r²SCAN", "starting_structure": "a calculated one from the Materials Project"}, "ground_state": {"method": "r²SCAN", "program": "dft", "energy_above_hull_meV_per_atom": 0, "magnetic_order": "none"}, "notes_on_the_results": {"notes": ["The plasma frequency is 3.96 eV along b, 3.50 along a and 2.88 along c, with a root mean square of 3.48.", "The resistivity times λ is 12.8 × 10⁻¹⁶ Ω m² along b, 15.4 along a and 23.2 along c, with a harmonic mean of 16.1.", "The remaining notes are on the crystal's structure and ground state.", "Learned potentials relaxed some other structures of this formula and put them higher, and DFT didn't calculate them, so one may still be lower."]}, "run_times": {"this_property": ["r²SCAN single point with band energies, 7 runs (12 atoms, 224 k-points): from 10 s (bands at 72 k-points) to 45 s (bands at 1,120 k-points) on 16 vCPUs, summing to 2.3 min.", "BoltzTraP2, band interpolation and Boltzmann transport, 4 runs (12 atoms): from 3 s (8 bands, 72 irreducible k-points) to 10 s (10 bands, 1,120 irreducible k-points) on 4 vCPUs (AMD EPYC), summing to 20 s.", "Together these used 39 vCPU-minutes."]}}